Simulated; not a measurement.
{"formula": "CsIrV2O8", "space_group": "P-3", "property": "magnetic ordering temperature, exchange couplings and magnons", "method": {"name": "r²SCAN linear response, with a classical Monte Carlo", "program": "The DFT code and UppASD 6.0.2"}, "notes": ["These values belong to the calculated collinear order, which may well not be the real one, and another order would have others.", "The spins are turned slightly, with all the electrons free to relax, and the energy is mapped on E = −Σ J e·e over pairs of unit vectors, so a positive J favours parallel spins.", "The model leaves out anisotropy, which can hold a collinear order against a small gain.", "The Curie–Weiss temperature is much rougher than an ordering temperature, and can have the wrong sign where couplings compete.", "A coupling's neighbours are the number of such pairs that an atom of its first site has, on average.", "An element's sites are numbered as they come in the structure.", "The values leave out spin–orbit coupling.", "The remaining notes are on the crystal's structure and ground state.", "Without a U, r²SCAN can turn an insulating oxide or halide with moments into a metal.", "The magnetic orders were compared without spin–orbit coupling, which is strong on Ir, and can change which is lowest.", "r²SCAN can give a metal moments that are too large, or that the real one lacks, and can choose the wrong order."], "caution": "Some of these results are doubtful; see the notes after them.", "structure": {"cell": {"a": 5.436, "c": 8.242}, "sites": [["Cs", "1a", 0, 0, 0], ["Ir", "1b", 0, 0, 0.5], ["V", "2d", "1/3", "2/3", 0.2984], ["O", "2d", "1/3", "2/3", 0.1018], ["O", "6g", 0.0969, 0.3225, 0.3635]], "relaxed_in": "r²SCAN", "starting_structure": "a calculated one from the Alexandria database"}, "values": {"curie_temperature_K": null, "mean_field_temperature_K": 237, "curie_weiss_temperature_K": 236, "model_keeps_the_order": false, "magnon_bandwidth_meV": null, "mean_spins_with_what_they_induce_μB": {"Ir": 2.0}, "chief_couplings": [{"pair": "Ir–Ir", "distance_Å": 5.44, "neighbours": 6, "J_meV": 12.0}, {"pair": "Ir–Ir", "distance_Å": 8.24, "neighbours": 2, "J_meV": -0.14}, {"pair": "Ir–Ir", "distance_Å": 9.42, "neighbours": 6, "J_meV": -1.0}, {"pair": "Ir–Ir", "distance_Å": 10.87, "neighbours": 6, "J_meV": -1.0}]}, "ground_state": {"method": "r²SCAN", "program": "dft", "energy_above_hull_meV_per_atom": 54, "magnetic_order": "ferromagnetic", "kind_of_order_is_decided_in_this_method": false}, "notes_on_the_results": {"notes": ["An oxide or a halide without a gap is often a false metal, whose couplings can be far from the real crystal's.", "In this calculation it is a metal. The moment on O2 (0.14 μB) counts as induced, and not as a spin. Induced moments are by Hirshfeld's partitioning.", "All of one atom's couplings add up to: Ir +60.9 meV. The model fades them out between 12 and 24 Å, and each sum is of the faded ones, though the chief couplings are given whole.", "Cooled in UppASD, the model ends in another collinear order, 0.17 meV per spin below this order. That gain is 0.5% of the cooled state's energy. In that state the Ir–Ir pairs at 8.24 Å that are parallel in this order have a mean cosine of −1.00, and the Ir–Ir pairs at 9.87 Å that are parallel in this order have a mean cosine of −1.00.", "In a classical Monte Carlo (UppASD) the cooled state orders at 99 K, against 237 K in mean field. Since that state isn't the collinear order that was calculated, only the mean-field figure, which is nearly the same for both, is given as a value. In one direction its order has next to no stiffness, since its layers or chains are hardly coupled or since couplings cancel, and a lone layer or chain of such spins never quite orders. So the Monte Carlo's figure is only an estimate: the temperature at which the order spreads across the finite sample that was simulated, or across one of its layers. Whether and where the real crystal orders would depend on its anisotropy and on quantum fluctuations, which are left out.", "The response is on a k-mesh of 450 points, with a smearing of 0.1 eV.", "A metal's distant couplings converge slowly. In our test on 142 metals of up to 16 atoms, by the force theorem, a k-mesh 1.5 times as fine, with the couplings faded out by 36 Å, changed the mean-field temperature by a median 1%. It changed those stiffnesses and magnon speeds that we would give as values by a median 3%, and one in ten by over 14%, and it reversed the order's stability against small turns in 9 of the metals.", "The remaining notes are on the crystal's structure and ground state.", "The magnetic order is undecided, since the lowest states are too close to rank with confidence.", "The Ir ions lie on a symmetry axis and, by a rough count from the net moment, may have their d level partly filled, and no run started from a Jahn–Teller distortion that alternates from ion to ion. So r²SCAN could have missed a gap that needs such a distortion, or an order of the orbitals or charges."]}, "run_times": {"this_property": ["r²SCAN single point (12 atoms, 81 k-points, spin-polarised, light settings): 10 s on 4 vCPUs (Intel Xeon).", "r²SCAN single point with exchange couplings (12 atoms, 450 k-points, spin-polarised): 8.1 min on 8 vCPUs (Intel Xeon).", "UppASD, classical Heisenberg Monte Carlo temperature scan with the model's ground state (1 spin and 134 couplings per cell, supercells of some thousands of spins): 5.6 min on 2 vCPUs (AMD EPYC).", "Together these used 77 vCPU-minutes."]}}